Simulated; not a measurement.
{"formula": "Hg3S2Cl2", "space_group": "I2_13", "property": "effective masses", "method": {"name": "r²SCAN+rVV10 without spin–orbit coupling or phonons, as the bare bands' conductivity masses, averaged over each edge's carriers at 300 K", "program": "The DFT code and BoltzTraP2 26.3.1", "known_error": "In our tests against HSE06 with spin–orbit coupling, r²SCAN's mean masses were 8% off for the electrons of 12 semiconductors and 13% off for the holes of nine, which were mostly too light."}, "notes": ["The distance to the next band is the least at one k-point, among the states within 0.1 eV of the edge.", "Spin–orbit coupling on its heavy atoms can change the masses markedly.", "Coordinates of k are in the reciprocal axes of the conventional cell.", "The remaining notes are on the crystal's structure and ground state.", "The gap in r²SCAN+rVV10 is typically 20 to 30% too narrow, by our tests."], "caution": "The crystal's structure or ground state is in some doubt; see the notes after the results.", "structure": {"cell": {"a": 8.941}, "sites": [["Hg", "12b", 0.3032, 0, 0.25], ["S", "8a", 0.2681, 0.2681, 0.2681], ["Cl", "8a", 0.0131, 0.0131, 0.0131]], "relaxed_in": "r²SCAN+rVV10", "starting_structure": "a measured one from the Crystallography Open Database"}, "values": {"electron_mass_mₑ": 0.37, "electron_density_of_states_mass_mₑ": 0.36, "effective_density_of_conduction_states_at_300_K_per_cm3": 5.4e+18, "conduction_bottom_at": "Γ", "distance_to_the_next_conduction_band_eV": 0.78, "hole_mass_mₑ": 2.4, "hole_density_of_states_mass_mₑ": 9.1, "effective_density_of_valence_states_at_300_K_per_cm3": 6.9e+20, "valence_top_at": "near k = (0.17, 0, 0)", "distance_to_the_next_valence_band_eV": 0.0}, "ground_state": {"method": "r²SCAN+rVV10", "program": "dft", "energy_above_hull_meV_per_atom": 0, "magnetic_order": "none"}, "notes_on_the_results": {"notes": ["The valence band comes within 0.02 eV of its top at Γ too.", "The remaining notes are on the crystal's structure and ground state.", "Only estimates put some other structures of this formula higher, so one may still be lower. They rest on stored DFT results in the DFT code's r²SCAN, shifted by a fit to the scale of the DFT code's r²SCAN+rVV10. Only the shift depends on structures that a learned potential relaxed."]}, "run_times": {"this_property": ["r²SCAN+rVV10 single point with band energies, 3 runs (14 atoms, 3×3×3 k-mesh): from 9 s (bands at 1 k-point) to 13 s (bands at 17 k-points) on 4 vCPUs (AMD EPYC), summing to 34 s.", "r²SCAN+rVV10 single point with band energies, 4 runs (14 atoms, 3×3×3 k-mesh): from 23 s to 41 s (both of those: bands at 320 k-points) on 16 vCPUs, summing to 2.1 min.", "BoltzTraP2, band interpolation and Boltzmann transport (14 atoms, 7 bands, 371 irreducible k-points): 11 s on 4 vCPUs (AMD EPYC).", "Together these used 37 vCPU-minutes."]}}